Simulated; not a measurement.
{"formula": "ZnSc4N3", "space_group": "P6_3/mmc", "property": "plasma frequency and Fermi velocity", "method": {"name": "r²SCAN", "program": "The DFT code and BoltzTraP2 26.3.1", "known_error": "In our tests on 28 metals, its plasma frequencies missed the measured ones by 13% in the median and were mostly too high, most of all in the magnets Fe and FeSn, at 1.7 and 2.6 times the measured."}, "notes": ["BoltzTraP2 interpolated the bands from 1500 irreducible k-points. The sums over the Fermi surface are at 300 K, without spin–orbit coupling. The plasma frequency is Drude's, unscreened. All electrons are taken to have one mean free path λ, which isn't calculated. Correlations that make electrons heavier are left out.", "These are the figures of the magnetic order that is given, and can change much with that order."], "caution": "The crystal's structure or ground state is in some doubt; see the notes after the results.", "values": {"plasma_frequency_eV": 2.96, "rms_fermi_velocity_1e5_m_per_s": 3.33, "resistivity_times_mean_free_path_1e-16_ohm_m2": 22.6, "lowest_plasma_frequency_eV": 1.29, "highest_plasma_frequency_eV": 3.51, "resistivity_times_mean_free_path_along_best_axis_1e-16_ohm_m2": 16.5, "resistivity_times_mean_free_path_along_worst_axis_1e-16_ohm_m2": 85.0, "spin_polarisation_of_current_percent": 15}, "structure": {"cell": {"a": 3.19, "c": 24.659}, "sites": [["Zn", "2c", "1/3", "2/3", 0.25], ["Sc", "4e", 0, 0, 0.1547], ["Sc", "4f", "1/3", "2/3", 0.0514], ["N", "2a", 0, 0, 0], ["N", "4f", "1/3", "2/3", 0.6071]], "relaxed_in": "r²SCAN", "starting_structure": "a calculated one from the Open Quantum Materials Database"}, "ground_state": {"method": "r²SCAN", "program": "dft", "energy_above_hull_meV_per_atom": 68, "magnetic_order": "ferromagnetic", "kind_of_order_is_decided_in_this_method": false}, "notes_on_the_results": {"notes": ["The plasma frequency is 3.51 eV in the ab plane and 1.29 along c, with a root mean square of 2.96.", "The resistivity times λ is 16.5 × 10⁻¹⁶ Ω m² in the ab plane and 85.0 along c, with a harmonic mean of 22.6.", "The mean plasma frequency is 2.25 eV for the majority spin and 1.93 eV for the minority spin, which add in squares. In these sums the two spins have 0.11 and 0.30 states per eV and atom, with root-mean-square velocities of 4.87 and 2.54 × 10⁵ m/s. With one relaxation time, the current's spin polarisation is 15%, in favour of the majority spin.", "The remaining notes are on the crystal's structure and ground state.", "DFT often gives a metal weak moments that the real one lacks, so this one's may not be real."]}, "run_times": {"this_property": ["r²SCAN single point with band energies, 10 runs (16 atoms, 512 k-points, spin-polarised): from 24 s (bands at 96 k-points) to 95 s (bands at 750 k-points) on 16 vCPUs (AMD EPYC), summing to 8.6 min.", "BoltzTraP2, band interpolation and Boltzmann transport, 5 runs (16 atoms, 12 bands): from 6 s (54 irreducible k-points) to 26 s (1,500 irreducible k-points) on 4 vCPUs (AMD EPYC), summing to 59 s.", "Together these used 2.4 vCPU-hours."]}}